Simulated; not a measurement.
{"formula": "MgGa2V3O8", "space_group": "C2/m", "property": "orbital make-up of the electronic states", "method": {"name": "r²SCAN+U (U = 1 eV on V), with Löwdin's projections of the states", "program": "our DFT code", "known_error": "In our tests on eleven compounds of Cr to Ni, VASP's U, which acts on other orbitals than our DFT code's, gave the d states 1 to 9 points more of the valence edge, in one made the lowest empty state another band's, and moved the d states' centre up by up to 0.4 eV and the anion's p down by up to 0.6 in the five where those were compared, while another choice of orbitals often changes a share by 10 to 60% of itself."}, "notes": ["Our DFT code projects the states on free atoms' orbitals, made orthogonal by Löwdin's method, and our own script averages over energy, so counts and shares are approximate.", "A shell's centre is the mean energy of the middle 80% of its filled states, over all its element's atoms, and its marks are the means around their 10% and 90% points. Its count includes its share of the bonds, so a formally empty shell has one too.", "What a shell has below the lowest energy that is counted, as in the 2s bands of N, O and F, is left out, so its count can be short.", "Energies are from the Fermi level, and states are counted down to −12 eV, or −17 for Ga 4s. A shell may have gaps between its marks, so its centre is a mean and needn't be a level. Weight in a distant band can pull a mark far out, and the centre too.", "The U lowers the filled states of the shell that it acts on and raises the empty ones, so these figures depend on its size.", "Densities of states are of both spins, and are converged to about 5%, except beside narrow peaks and in dips. Those at the Fermi level are averaged over about 0.1 eV, so beside a steep edge they take in its tail.", "The rest of the states lies in shells that aren't named, such as most elements' outer s, or in no orbital, as between the atoms. Most metals' empty p shells aren't projected on, so their neighbours' counts and shares take in part of that weight.", "The remaining notes are on the crystal's structure and ground state.", "r²SCAN+U can choose the wrong magnetic order, or give one to a crystal that really has none."], "caution": "The crystal's structure or ground state is in some doubt; see the notes after the results.", "values": {"filled_shells": {"Ga 4s": {"electrons_per_atom": 0.5, "centre_eV": -8.62, "lower_mark_eV": -9.3, "upper_mark_eV": -5.3}, "Ga 4p": {"electrons_per_atom": 0.8, "centre_eV": -6.69, "lower_mark_eV": -7.7, "upper_mark_eV": -4.6}, "V 3d": {"electrons_per_atom": 3.2, "centre_eV": -2.78, "lower_mark_eV": -6.8, "upper_mark_eV": -0.6}, "O 2p": {"electrons_per_atom": 5.1, "centre_eV": -5.48, "lower_mark_eV": -7.7, "upper_mark_eV": -4.0}}, "states_at_the_fermi_level_per_eV_per_atom": 0.029, "mean_states_per_eV_per_atom_in_ranges_from_the_fermi_level": {"−1.5 to 0 eV": 0.27, "−0.3 to 0 eV": 0.06, "0 to 0.3 eV": 0.08, "0 to 1.5 eV": 0.1}, "shares_at_the_fermi_level_percent": {"V 3d": 84, "O 2p": 13, "Ga 4p": 1, "Ga 4s": 1, "the rest": 1}, "states_at_the_fermi_level_per_eV_per_atom_of_its_element": {"Ga 4s": 0.001, "Ga 4p": 0.002, "V 3d": 0.11, "O 2p": 0.006}}, "structure": {"cell": {"a": 10.276, "b": 5.799, "c": 5.936, "beta": 124.58}, "sites": [["Mg", "2a", 0, 0, 0], ["Ga", "4i", 0.3736, 0, 0.1289], ["V", "2c", 0, 0, 0.5], ["V", "4f", 0.25, 0.25, 0.5], ["O", "4i", 0.2423, 0, 0.2501], ["O", "4i", 0.2465, 0, 0.7441], ["O", "8j", 0.0027, 0.2396, 0.2597]], "relaxed_in": "r²SCAN+U (U = 1 eV on V)", "starting_structure": "a guess, made by putting other elements into another crystal's structure, and relaxing or resizing it with learned potentials"}, "ground_state": {"method": "r²SCAN+U", "program": "our DFT code", "energy_above_hull_meV_per_atom": 1, "magnetic_order": "antiferromagnetic"}, "notes_on_the_results": {"notes": ["Within 1.5 eV of the Fermi level the density of states, per eV and atom and averaged over about 0.1 eV, is highest (0.46) at −0.85 eV. It stays above half of that from −1.73 to −0.48 eV, which reaches beyond those 1.5 eV. Unaveraged, it is under 0.002, as in a gap or a very light band, from about +0.87 to +1.38 eV.", "The remaining notes are on the crystal's structure and ground state.", "The electrons with a U may settle in several states, and this is the lowest that a search found in this cell.", "The crystal comes out as a metal with its U, which suits insulators: a U favours moments, and an order of charges or orbitals that would open a gap can be missed."]}, "run_times": {"this_property": ["Our DFT code, r²SCAN+U single point with density of states (28 atoms, 6×6×6 k-mesh, 13×13×13 k-mesh for the density of states, spin-polarised): 5.7 min on 16 vCPUs (AMD EPYC)."]}}